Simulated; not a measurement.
{"formula": "In2Te3", "space_group": "C2/m", "property": "Bader charges", "method": {"name": "r²SCAN+rVV10, with Bader's analysis of the density", "program": "our DFT code", "known_error": "In our tests on over 100 crystals, our DFT code's and VASP's mean charges of an element differed by 0.01 e in the median, and by about 0.3 e at most, in perchlorates, where our DFT code's match a calculation with all the electrons."}, "notes": ["Sites are numbered by element in the order of the structure's list, and are given only where an element's atoms differ by 0.05 e or more.", "A Bader charge is not an oxidation state: in a salt it's usually smaller, and in an alloy it also counts how the atoms share the space.", "Our own script averages the atoms' charges, and gives any maximum of the density on a bond between two like atoms of a non-metal or metalloid to those atoms.", "Electrons between the atoms, as in an electride, count as an atom's unless the density has a maximum there.", "The values leave out spin–orbit coupling."], "caution": "The crystal's structure or ground state is in some doubt; see the notes after the results.", "structure": {"cell": {"a": 7.325, "b": 12.788, "c": 7.394, "beta": 110.22}, "sites": [["In", "2a", 0, 0, 0], ["In", "2d", 0, 0.5, 0.5], ["In", "4g", 0, 0.3558, 0], ["Te", "4i", 0.2338, 0, 0.7293], ["Te", "8j", 0.2386, 0.3363, 0.7644]], "relaxed_in": "r²SCAN+rVV10", "starting_structure": "a calculated one from the Alexandria database"}, "values": {"mean_charges_e": {"In": 0.9, "Te": -0.6}, "charges_of_unlike_sites_e": {"Te1": -0.66, "Te2": -0.57}, "mean_basin_volumes_Å3": {"In": 19.9, "Te": 40.9}}, "ground_state": {"method": "r²SCAN+rVV10", "program": "our DFT code", "energy_above_hull_meV_per_atom": 76, "magnetic_order": "none"}, "notes_on_the_results": {"notes": ["The remaining notes are on the crystal's structure and ground state.", "The crystal lies 76 meV per atom above another structure of this formula, one from our own calculations in space group Cc.", "The ground state's bands, in r²SCAN+rVV10, touch or overlap only slightly, and that functional can close a real gap.", "Spin–orbit coupling takes the ground state's density of states at the Fermi level from 0.14 to 0.19 per eV per atom."]}, "run_times": {"this_property": ["Our DFT code, r²SCAN+rVV10 single point with Bader charges (10 atoms, 288 k-points): 17 s on 16 vCPUs (Intel Xeon)."]}}